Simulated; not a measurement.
{"formula": "CoAu2InO6", "space_group": "C2/c", "property": "spin–orbit splittings at the band edges", "method": {"name": "r²SCAN with spin–orbit coupling", "program": "dft", "known_error": "In our tests on 11 semiconductors with no atom heavier than tellurium, r²SCAN's split-off energies were typically 5% under the measured ones (in Carrier and Wei, arXiv:cond-mat/0403409), while its gaps are usually too narrow, and its spin splittings have had only one test against measurement (Sakano et al., arXiv:1205.3005)."}, "notes": ["The bands, and so the gap, were made self-consistent with spin–orbit coupling, with no atom moved.", "The crystal has an inversion, which with time reversal keeps every level twofold, so no band's spins are split.", "Coordinates of k are in the reciprocal axes of the conventional cell.", "The remaining notes are on the crystal's structure and ground state.", "In a compound of low-spin Fe, Co or Ni without moments, the gap in r²SCAN+U can be too wide as well as too narrow."], "values": {"r²SCAN_gap_without_the_coupling_eV": 1.21, "r²SCAN_gap_with_the_coupling_eV": 1.17, "valence_top_at": "Γ", "conduction_bottom_at": "near k = (0, 0.28, 0)", "valence_spin_splitting_meV": 0, "valence_spin_splitting_coefficient_α_eV_Å": 0, "conduction_spin_splitting_meV": 0, "conduction_spin_splitting_coefficient_α_eV_Å": 0}, "structure": {"cell": {"a": 11.882, "b": 7.233, "c": 5.523, "beta": 105.43}, "sites": [["Co", "4e", 0, 0.1022, 0.25], ["Au", "8f", 0.2491, 0.356, 0.2608], ["In", "4e", 0, 0.6515, 0.25], ["O", "8f", 0.0794, 0.3004, 0.1425], ["O", "8f", 0.0806, 0.0883, 0.6147], ["O", "8f", 0.1788, 0.3938, 0.7317]], "relaxed_in": "r²SCAN+U (U = 2.3 eV on Co)", "starting_structure": "a calculated one from the Alexandria database"}, "ground_state": {"method": "r²SCAN+U", "program": "dft", "energy_above_hull_meV_per_atom": 80, "magnetic_order": "none"}, "notes_on_the_results": {"notes": ["Without the coupling, the valence edge at Γ has three levels within 82 meV. With it, the second pair of levels there lies 115 meV lower than the first, and the third 142 meV lower. The closest fit to one threefold level has a split-off energy of 107 meV, with the reverse of the coupling's sign in p orbitals. That doesn't count as a value, since without the coupling another level lies only 282 meV beyond them, and may be among those pairs.", "Without the coupling, the conduction edge isn't a threefold level that lies clear of the other bands, so it gets no split-off energy."]}, "run_times": {"this_property": ["r²SCAN single point (20 atoms, 48 k-points): 17 s on 4 vCPUs (Intel Xeon).", "r²SCAN single point (20 atoms, 175 k-points): 16 s on 16 vCPUs (Intel Xeon).", "r²SCAN single point with band energies (20 atoms, 48 k-points, bands at 97 k-points): 10 s on 16 vCPUs (Intel Xeon).", "r²SCAN single point with band energies (20 atoms, 48 k-points, bands at 31 k-points): 32 s on 4 vCPUs (Intel Xeon).", "r²SCAN+SOC single point with band energies (20 atoms, 48 k-points, with a search for the band edges over many further k-points): 23 s on 16 vCPUs (Intel Xeon).", "Together these used 16 vCPU-minutes."]}}